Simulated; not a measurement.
{"formula": "SrIr2GeAs", "space_group": "I4mm", "property": "electric field gradients and quadrupole couplings", "method": {"name": "r²SCAN", "program": "dft", "known_error": "These runs use's own PAW data, which differ from the ground state's."}, "notes": ["The gradients are for atoms at rest. Vzz is the tensor's principal value of largest size. A coupling is the size of eQVzz/h, for the isotope's tabulated quadrupole moment Q (Stone, IAEA, INDC(NDS)-0833, 2021).", "Spin–orbit coupling is left out, which can move the gradients at and beside Ir. In our tests it moved some heavy elements' by next to nothing, and Bi's in Bi₂Se₃ by over half."], "caution": "Some of these results are doubtful; see the notes after them.", "structure": {"cell": {"a": 4.112, "c": 11.831}, "sites": [["Sr", "2a", 0, 0, 0], ["Ir", "4b", 0, 0.5, 0.2472], ["Ge", "2a", 0, 0, 0.3614], ["As", "2a", 0, 0, 0.6351]], "relaxed_in": "r²SCAN", "starting_structure": "a calculated one from the Open Quantum Materials Database"}, "values": {"sites": {"Sr": {"Vzz_1e21_V_per_m2": -3.43, "asymmetry": 0.0, "isotope": "87Sr", "quadrupole_coupling_size_MHz": 25.3, "highest_NQR_line_MHz": 4.21}, "Ir": {"Vzz_1e21_V_per_m2": 5.92, "asymmetry": 0.26, "Vzz_axis": "along c", "isotope": "191Ir", "quadrupole_coupling_size_MHz": 117, "highest_NQR_line_MHz": 59.1}, "Ge": {"Vzz_1e21_V_per_m2": 1.51, "asymmetry": 0.0, "isotope": "73Ge", "quadrupole_coupling_size_MHz": 7.15, "highest_NQR_line_MHz": 1.19}, "As": {"Vzz_1e21_V_per_m2": -1.73, "asymmetry": 0.0, "isotope": "75As", "quadrupole_coupling_size_MHz": 13.0, "highest_NQR_line_MHz": 6.52}}}, "ground_state": {"method": "r²SCAN", "program": "dft", "energy_above_hull_meV_per_atom": 26, "magnetic_order": "none"}, "notes_on_the_results": {"notes": ["By Löwdin's projections in the DFT code, Ir's d orbitals hold 8.10 electrons, and dxy + dx²−y² − (dxz + dyz)/2 − dz² is −0.20, with z along the axis of Vzz. These counts move charge from anions to cations, so they compare only between sites with like neighbours, and to about 0.03 electron. A positive imbalance makes Vzz more positive, but uneven p orbitals, which aren't counted, often outweigh it.", "The gradient at Ir is less sure than the known error says.", "At Sr, Ge and As, a coarser mesh of k-points may change the gradient by up to a quarter, or by 0.04 × 10²¹ V/m² where it is small."]}, "run_times": {"this_property": ["r²SCAN single point with electric field gradients (5 atoms, 4,000 k-points): 72 s on 4 vCPUs (Intel Xeon).", "r²SCAN single point with electric field gradients on a coarser k-mesh as a check (5 atoms, 1,944 k-points): 37 s on 4 vCPUs (Intel Xeon).", "r²SCAN single point (5 atoms, 864 k-points): 22 s on 4 vCPUs (AMD EPYC).", "Together these used 8.7 vCPU-minutes."]}}